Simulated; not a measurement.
{"material": "amorphous SiO₂/largely crystalline HfO₂ with an oxide layer of 75% Ti and 25% Yb", "family": "dipole layers between amorphous silica and largely crystalline hafnia", "design": {"dopant": "Ti", "codopant": "Yb", "share": 25}, "added_cations_1e14_per_cm2": {"Ti": 5.44, "Yb": 1.81}, "method": "Learned potentials made this structure. NEP89 quenched the two films, and PET-MAD relaxed them, and then, with every mass set to 25 u, melted the middle of the stack at 5000 K, held it at 3200 K for 4.5 ps, cooled it to 1400 K in 9 ps and then to 100 K, and relaxed it. r²SCAN in VASP at 420 eV (PAW, Γ point, dipole correction) then relaxed it for up to 12 steps, towards 0.12 eV/Å. Atoms tagged 0 stayed where the potentials put them, and those tagged 2 moved as one body. A threshold shift is the vacuum step of a blank, which is the same stack with a layer of HfO₂, less this stack's. The learned potential is poor for open 4f shells, so it melted Lu in place of Yb, and only the DFT relaxation tells the two apart. There Yb is trivalent, with its 4f electrons held in the core, so their levels are left out of the gap. Our DFT code has no PAW file of Eu, Gd or Yb with 4f in the core, so VASP calculated these cells. The undoped ones are our DFT code's.", "check_against_measurements": "This method missed its check: for six elements, differences between mean shifts were 0.32 V off, where 0.25 was allowed and predicting no change gives 0.44. That supports a large change's direction, and not its size. The other quantities are unchecked. Measured with Ti alone, in other stacks: about +0.25 V for 1 nm of its oxide (Maeng et al., Applied Physics Letters 96, 082905, 2010). No measured shift was compared for Yb.", "limits": "There is no silicon channel, gate metal or fixed charge, and the layer was put at the interface by hand. The potentials have no explicit long-range electrostatics. PET-MAD's energies favour large dipoles more than r²SCAN's do, so it probably exaggerates differences between layers. The slab's free faces can set its gap. The melt's height is fixed by an assumed volume for each oxide, which the added thickness mostly repeats.", "note": "This is one small glass. Its step scatters from glass to glass by 0.6 to 1.2 V, depending on the layer, so only the mean of many is a prediction. A state's shares are of its weight inside VASP's PAW spheres, and another division would give other shares.", "zero_of_the_shifts": "The blank only adds HfO₂ to HfO₂, which should shift nothing, yet its vacuum step lies 0.26 ± 0.05 V from that of the stack with no layer, for an unknown cause. So the zero of these shifts is unsure by about that much, and those from the blank were mostly more negative than the measured ones. This layer's mean shift is negative from the blank and positive from the stack with no layer, so the calculation doesn't show which way it moves a threshold.", "threshold_shift_of_all_cells_V": {"mean": -0.087, "standard_error": 0.07, "cells": 126, "mean_from_the_stack_with_no_layer": 0.182}, "r2SCAN": {"vacuum_step_hafnia_less_silica_eV": -1.637, "slab_gap_eV": 3.069, "highest_filled_state_shares": {"O": 0.95, "Si": 0.01, "Hf": 0.0, "Ti": 0.01, "Yb": 0.04}, "lowest_empty_state_shares": {"O": 0.09, "Si": 0.0, "Hf": 0.01, "Ti": 0.9, "Yb": 0.0}, "threshold_shift_V": -0.224, "largest_force_left_eV_per_angstrom": 0.592, "dopants": {"Ti": {"effective_coordination_number": 4.19, "oxygen_bond_angstrom": 1.859, "share_of_its_oxygens_on_Si": 0.2, "share_of_its_oxygens_on_Hf": 0.55}, "Yb": {"effective_coordination_number": 6.0, "oxygen_bond_angstrom": 2.263, "share_of_its_oxygens_on_Si": 0.21, "share_of_its_oxygens_on_Hf": 0.71}}, "Si_O_Si_bridges": 45, "oxygens_on_one_Si": 6, "O_O_bonds": 0}, "structure_from_the_learned_potentials": {"cell_angstrom": [10.5, 10.5, 29.0], "elements": "O O O O Si O Si O O O O O Si O O Si Si Si O Si Si O O O Si O Si O O Si O O O Si O O O O O Si Si O O Si O O O O O Si Si O O O O O O Si Si O Si O O O Si Si O O Si O O Si O Hf Hf O O O O O O O O O O O O Hf O O Hf Hf O O O Hf Hf O O Hf O Hf Hf O Hf Hf Hf Hf O O Hf O Hf O O O O O O O O O O Hf O O O O Hf Hf Hf Hf O O O O Hf O Hf O O Hf O O Ti O O O Ti O Yb O Yb O O Ti O O O O O Ti O O Ti O Ti", "tags": "01001111001000010100011011110001001000001110110010001011111100011010110121211222221112211222122211121112112111222212111121112122211212222221211111111111111111111111111", "positions_angstrom": [[7.958, 3.794, 7.694], [6.106, 8.546, 10.132], [5.118, 6.359, 5.394], [9.864, 5.05, 6.143], [2.892, 9.638, 9.684], [0.911, 2.855, 9.882], [3.26, 4.366, 10.869], [6.432, 10.325, 12.052], [9.252, 0.925, 7.845], [0.346, 1.408, 5.712], [6.607, 2.421, 11.808], [6.62, 9.999, 7.708], [1.799, 3.466, 8.656], [5.679, 4.941, 7.482], [5.818, 0.955, 5.535], [1.812, 7.243, 11.355], [1.825, 1.175, 6.39], [6.182, 8.759, 11.747], [1.164, 7.209, 6.6], [4.845, 2.131, 6.085], [5.746, 4.946, 5.85], [6.414, 3.756, 9.729], [8.718, 0.946, 12.424], [1.703, 10.051, 6.395], [1.734, 1.938, 10.973], [4.893, 8.428, 12.668], [8.07, 6.396, 11.883], [7.121, 5.088, 11.899], [5.318, 7.782, 7.723], [0.31, 5.913, 7.174], [3.46, 8.271, 6.049], [2.707, 3.046, 11.665], [8.858, 8.914, 8.874], [5.643, 9.071, 8.657], [2.777, 8.524, 10.881], [2.117, 8.838, 8.474], [7.311, 4.863, 5.385], [4.976, 3.59, 5.333], [1.847, 2.175, 7.678], [2.095, 8.552, 6.875], [9.592, 7.509, 9.496], [0.122, 9.678, 13.11], [7.723, 0.749, 9.959], [9.296, 1.217, 6.216], [9.189, 5.99, 12.971], [3.242, 3.884, 9.296], [4.357, 10.012, 8.974], [9.771, 6.56, 8.2], [8.519, 6.679, 10.373], [6.4, 3.652, 8.166], [5.002, 7.804, 6.123], [8.697, 2.614, 5.639], [0.43, 7.536, 10.454], [8.28, 0.032, 5.666], [10.113, 10.484, 10.428], [2.518, 1.714, 17.687], [4.727, 4.513, 11.526], [8.994, 0.028, 9.205], [7.366, 1.031, 11.527], [2.468, 5.782, 10.896], [6.719, 10.214, 6.07], [3.318, 1.574, 5.812], [5.481, 2.404, 7.595], [0.786, 1.479, 12.178], [10.176, 0.32, 12.049], [8.514, 4.124, 6.197], [2.405, 0.607, 10.252], [6.064, 8.851, 5.446], [6.214, 3.914, 11.299], [7.335, 7.781, 12.327], [1.253, 4.799, 7.907], [4.686, 8.34, 14.272], [6.227, 2.507, 21.843], [8.711, 9.496, 19.546], [7.692, 2.505, 23.236], [7.106, 5.955, 15.018], [10.086, 4.288, 19.934], [0.974, 6.008, 21.846], [0.974, 9.512, 21.843], [0.976, 2.511, 21.853], [8.95, 9.521, 21.645], [3.738, 7.761, 23.602], [4.766, 4.251, 20.037], [2.03, 6.141, 17.816], [3.568, 4.555, 15.032], [6.544, 4.253, 23.665], [3.701, 9.522, 21.646], [3.111, 0.074, 16.286], [1.084, 0.252, 15.884], [3.736, 4.259, 23.612], [5.114, 7.756, 22.136], [7.696, 6.004, 23.234], [0.966, 7.983, 15.878], [1.299, 7.76, 23.655], [8.952, 2.508, 21.654], [5.108, 0.758, 22.135], [6.098, 4.33, 18.459], [3.8, 1.729, 15.421], [7.25, 9.556, 17.67], [10.358, 0.76, 22.138], [4.858, 0.766, 19.942], [0.795, 0.716, 18.321], [3.448, 9.515, 19.538], [6.549, 7.755, 23.661], [3.362, 5.997, 19.471], [6.115, 0.922, 18.239], [7.696, 9.509, 23.232], [3.39, 2.396, 19.563], [10.055, 0.775, 19.996], [2.208, 0.707, 19.9], [2.446, 6.008, 23.232], [6.223, 9.507, 21.846], [2.445, 2.509, 23.24], [8.984, 4.259, 23.609], [10.398, 5.528, 15.365], [1.292, 0.758, 23.664], [2.283, 4.121, 19.36], [4.727, 5.936, 18.055], [2.275, 7.781, 19.707], [7.574, 4.236, 19.881], [8.983, 0.757, 23.61], [10.105, 7.797, 19.968], [2.121, 9.517, 17.916], [8.677, 6.036, 19.546], [6.541, 0.758, 23.661], [4.609, 9.948, 17.726], [3.734, 0.76, 23.608], [1.296, 4.262, 23.667], [10.361, 7.76, 22.133], [8.773, 2.57, 19.514], [0.836, 7.784, 18.199], [10.36, 4.257, 22.141], [7.576, 7.839, 19.69], [8.951, 6.01, 21.649], [8.988, 7.762, 23.602], [3.704, 6.005, 21.649], [2.445, 9.512, 23.23], [3.701, 2.512, 21.654], [5.108, 4.254, 22.14], [10.017, 6.113, 18.034], [6.225, 6.003, 21.85], [0.732, 4.443, 18.035], [4.794, 7.874, 19.9], [7.564, 0.753, 19.619], [3.451, 3.214, 16.334], [8.974, 9.524, 15.295], [10.255, 2.505, 18.062], [1.732, 3.783, 16.464], [0.263, 9.406, 14.961], [3.52, 9.308, 14.829], [1.927, 6.192, 14.868], [6.014, 3.612, 14.04], [6.071, 7.666, 18.188], [10.061, 9.541, 18.041], [6.059, 8.731, 15.116], [6.871, 2.863, 15.455], [7.328, 2.633, 17.902], [4.753, 2.6, 18.041], [6.641, 1.01, 15.928], [7.29, 5.932, 18.03], [5.72, 4.092, 16.372], [8.836, 5.279, 14.637], [4.31, 6.816, 14.657], [8.482, 3.464, 15.094], [7.312, 9.803, 15.827], [1.682, 7.071, 12.958], [5.407, 5.17, 14.827]]}, "structure_after_r2SCAN": {"cell_angstrom": [10.5, 10.5, 29.0], "elements": "O O O O Si O Si O O O O O Si O O Si Si Si O Si Si O O O Si O Si O O Si O O O Si O O O O O Si Si O O Si O O O O O Si Si O O O O O O Si Si O Si O O O Si Si O O Si O O Si O Hf Hf O O O O O O O O O O O O Hf O O Hf Hf O O O Hf Hf O O Hf O Hf Hf O Hf Hf Hf Hf O O Hf O Hf O O O O O O O O O O Hf O O O O Hf Hf Hf Hf O O O O Hf O Hf O O Hf O O Ti O O O Ti O Yb O Yb O O Ti O O O O O Ti O O Ti O Ti", "tags": "01001111001000010100011011110001001000001110110010001011111100011010110121211222221112211222122211121112112111222212111121112122211212222221211111111111111111111111111", "positions_angstrom": [[7.958, 3.794, 7.694], [6.077, 8.593, 10.153], [5.118, 6.359, 5.394], [9.864, 5.05, 6.143], [2.894, 9.644, 9.675], [0.954, 2.869, 9.91], [3.268, 4.442, 10.833], [6.682, 10.207, 12.169], [9.252, 0.925, 7.845], [0.346, 1.408, 5.712], [6.344, 2.279, 11.715], [6.62, 9.999, 7.708], [1.799, 3.466, 8.656], [5.679, 4.941, 7.482], [5.818, 0.955, 5.535], [1.736, 7.281, 11.326], [1.825, 1.175, 6.39], [6.1, 8.743, 11.772], [1.164, 7.209, 6.6], [4.845, 2.131, 6.085], [5.746, 4.946, 5.85], [6.37, 3.722, 9.729], [8.735, 1.296, 12.22], [1.703, 10.051, 6.395], [1.826, 1.957, 10.971], [4.725, 8.676, 12.641], [7.988, 6.328, 11.819], [7.293, 4.862, 11.846], [5.318, 7.782, 7.723], [0.31, 5.913, 7.174], [3.46, 8.271, 6.049], [2.826, 3.066, 11.617], [8.858, 8.914, 8.874], [5.643, 9.071, 8.657], [2.738, 8.528, 10.861], [2.117, 8.838, 8.474], [7.311, 4.863, 5.385], [4.976, 3.59, 5.333], [1.847, 2.175, 7.678], [2.095, 8.552, 6.875], [9.552, 7.514, 9.476], [-0.198, 9.76, 12.904], [7.632, 0.681, 9.914], [9.296, 1.217, 6.216], [9.15, 6.144, 12.927], [3.242, 3.939, 9.268], [4.357, 10.012, 8.974], [9.771, 6.56, 8.2], [8.43, 6.745, 10.344], [6.4, 3.652, 8.166], [5.002, 7.804, 6.123], [8.697, 2.614, 5.639], [0.38, 7.561, 10.414], [8.28, 0.032, 5.666], [10.11, 10.62, 10.318], [1.982, 2.248, 17.136], [4.755, 4.711, 11.456], [8.941, 0.032, 9.166], [7.322, 1.032, 11.474], [2.412, 5.815, 10.907], [6.719, 10.214, 6.07], [3.318, 1.574, 5.812], [5.481, 2.404, 7.595], [0.855, 1.502, 12.167], [10.12, 0.511, 11.905], [8.514, 4.124, 6.197], [2.44, 0.619, 10.24], [6.064, 8.851, 5.446], [6.158, 3.849, 11.313], [6.97, 7.499, 12.333], [1.253, 4.799, 7.907], [4.29, 8.568, 14.186], [5.566, 3.158, 21.334], [8.097, 10.131, 19.048], [7.03, 3.156, 22.726], [6.836, 5.741, 14.744], [9.447, 4.904, 19.415], [0.313, 6.659, 21.337], [0.313, 10.163, 21.333], [0.316, 3.162, 21.343], [8.288, 10.172, 21.136], [3.077, 8.412, 23.092], [4.146, 4.882, 19.53], [1.441, 6.787, 17.342], [3.138, 4.693, 14.167], [5.883, 4.904, 23.156], [3.04, 10.173, 21.137], [2.54, 0.494, 15.837], [0.529, 0.722, 15.448], [3.075, 4.91, 23.103], [4.453, 8.407, 21.627], [7.035, 6.655, 22.725], [0.35, 8.377, 15.595], [0.638, 8.411, 23.146], [8.291, 3.159, 21.144], [4.447, 1.409, 21.626], [5.455, 4.974, 17.936], [3.304, 2.027, 14.915], [6.72, 10.205, 17.301], [9.697, 1.412, 21.628], [4.222, 1.385, 19.468], [0.219, 1.329, 17.804], [2.848, 10.107, 19.08], [5.888, 8.406, 23.152], [2.734, 6.582, 18.992], [5.497, 1.519, 17.803], [7.035, 10.16, 22.722], [2.748, 3.024, 19.056], [9.434, 1.424, 19.469], [1.577, 1.36, 19.388], [1.785, 6.659, 22.722], [5.562, 10.158, 21.337], [1.784, 3.16, 22.731], [8.323, 4.91, 23.1], [10.012, 5.594, 15.533], [0.631, 1.408, 23.155], [1.652, 4.735, 18.899], [4.113, 6.555, 17.586], [1.662, 8.371, 19.285], [6.93, 4.836, 19.342], [8.322, 1.408, 23.101], [9.461, 8.49, 19.514], [1.533, 10.093, 17.498], [8.009, 6.665, 19.061], [5.88, 1.409, 23.152], [4.05, 10.506, 17.302], [3.073, 1.412, 23.099], [0.634, 4.912, 23.157], [9.7, 8.411, 21.624], [8.195, 3.212, 19.004], [0.231, 8.398, 17.812], [9.699, 4.908, 21.632], [6.961, 8.465, 19.172], [8.29, 6.661, 21.14], [8.327, 8.412, 23.093], [3.042, 6.656, 21.14], [1.784, 10.163, 22.721], [3.04, 3.164, 21.145], [4.447, 4.905, 21.631], [9.432, 6.773, 17.674], [5.564, 6.654, 21.34], [0.12, 5.081, 17.475], [4.174, 8.514, 19.417], [6.955, 1.441, 19.143], [3.09, 3.57, 15.806], [8.338, 9.99, 14.891], [9.727, 3.14, 17.546], [1.637, 4.578, 16.145], [-0.336, 9.786, 14.723], [3.084, 9.547, 14.598], [1.615, 6.464, 14.881], [5.662, 3.686, 13.649], [5.433, 8.285, 17.656], [9.48, 10.159, 17.551], [5.558, 8.939, 15.193], [6.558, 3.323, 15.196], [6.766, 3.276, 17.324], [4.193, 3.164, 17.6], [6.027, 1.518, 15.55], [6.665, 6.548, 17.522], [4.973, 4.527, 15.867], [8.583, 5.32, 14.469], [3.919, 7.046, 14.567], [8.254, 3.489, 14.706], [6.729, 10.321, 15.474], [1.516, 7.183, 12.906], [4.857, 5.302, 14.164]]}, "run_times": ["melt and quench of 2 cells with the learned potential PET-MAD, 64 runs (167 atoms): 2,597 to 5,814 s each on 4 vCPUs (AMD EPYC, Intel Xeon).", "r²SCAN relaxation in VASP, 128 runs (167 atoms): 1,083 to 16,173 s each on 16 vCPUs (AMD EPYC, Intel Xeon).", "HSE06 single point in VASP, 4 runs (167 atoms): 1,856 to 2,210 s each on 16 vCPUs (AMD EPYC, Intel Xeon)."]}